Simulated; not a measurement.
{"film": "amorphous In–Ga–Zn oxide (In:Ga:Zn = 2:2:1)", "defect": "one added H", "method": "Plane-wave PAW DFT in VASP 6.6.1, with the potentials In_d, Ga_d_GW, Zn, O and H, at 450 eV, in a periodic amorphous cell of about 72 metal atoms, made self-consistent at the one k-point (¼, ¼, ¼). Each run begins with a rough one in PBEsol, which in a charged cell gives a BRMIX warning, as it starts from neutral atoms. Every run is a single point at a structure that r²SCAN relaxed in our DFT code, in a cell that a learned potential had quenched. A defect's structure is a minimum from a search about one site. It needn't be the lowest there, nor its charge the stable one. The cell has one defect for about 100 O, and a uniform background cancels any charge. Its O are matched to the perfect film's by the least movement, which also names any vacant site, and a distance from the defect is from the nearest of that site and its H. r²SCAN and LAK are meta-GGAs, and HSE06 is a screened hybrid. A shift is a core electron's binding energy, as XPS sees it, less its element's mean in the perfect cell. An initial-state shift has no hole, and is that of the depth of r²SCAN's 1s level, for the metals too. A shift with the hole comes from the cost in total energy of taking an electron from one atom's O 1s, In 3d, Ga 2p or Zn 2p shell and out of the cell, while the valence electrons relax, without spin, and the atoms and the other core electrons are held. That cost less the 1s level's depth is set against its mean over eight O, or two atoms of that metal, drawn at random from the perfect cell, and the difference is added to the initial-state shift. A defect's cell is aligned with the perfect one on the levels of the half of the atoms that lie furthest from the defect. The atoms described are any hydroxyl's O, the nearest metal to any H on metal and, where electrons are trapped, the nearby metal or pair of metals whose spheres gain most s electrons in r²SCAN. Beside an H, those must also match the metals that hold the electrons in our DFT code. If that leaves no O or no metal, the most changed one is added, which is that within 4 Å whose 1s level the defect moves most, up or down. In, Ga and Zn count as bonded to O within 2.65, 2.35 and 2.5 Å, and to H within 2.45, 2.2 and 2.25, and H to O within 1.3.", "film's_making": "The film is modelled by 8 cubic, periodic and stoichiometric cells of 168 atoms, with no surface and no hydrogen of their own. A learned potential cooled each from a melt, at 10 K/ps from 1,900 to 700 K, at no pressure. r²SCAN relaxed the cells to zero pressure, though a cube keeps a shear stress of about 1 GPa, and aged them: it put a vacancy (neutral, and +2) or a proton at each O, or a hydride beside each metal atom, relaxed, undid that and relaxed again, and kept any form that was over 0.04 eV lower with no O–O or metal–metal bond. A wider search can still find lower ones. A sputtered or ALD film isn't made so, and its structure may differ.", "known_errors": "An initial-state shift can have the wrong sign beside a defect: in our first 450 or so defects, r²SCAN's hole added 0.4 to 1.0 eV at a hydroxyl, and took 0.3 to 1.0 eV from a metal with trapped electrons, 0.2 ± 0.1 from a hydride's metal and 0.1 ± 0.2 from an O beside a vacancy. Beside a charged defect that was alone, with no free carriers, the shifts would be roughly 0.2 eV higher for each positive charge and lower for each negative one, which can be 100% of them, and that isn't added. The few drawn atoms leave the zero of the shifts with a hole unsure by about 0.04 eV, or 8% of a shift of 0.5 eV. In five defects' cells, a cutoff of 600 eV or four k-points moved r²SCAN's shifts by at most 0.01 eV, or 2% of their mean size. Between gases, such shifts were within about 5% of those of PySCF with all electrons, though each metal had only two or three gases. No larger cell was tried, and no second code has repeated a film.", "lab_check": "Against hydroxyls' measured O 1s shifts in eight crystalline hydroxides and oxyhydroxides, r²SCAN's were 14% (0.16 eV) off on average, mostly too small, which passes our bar of 25%. LAK's and HSE06's were 12% off. In amorphous InGaZnO₄, ZnGa₂O₄ and ZnAl₂O₄, seven separations of O 1s from a metal's line, less the same in that metal's own oxide, were 92% (0.23 eV) off in r²SCAN, which misses that bar, though the sources themselves scatter by 0.1 to 0.3 eV. The shifts of metal–metal bonds in GaSe and InSe had the right sign and were 33% too small, but are too few for a test. No shift at a vacancy or a hydride was checked.", "series": "XPS shifts: added H atoms in amorphous In–Ga–Zn oxide (In:Ga:Zn = 2:2:1)", "cell": {"name": "cell 3, site 73", "atoms_with_no_defect": "In28 Ga28 Zn14 O98", "side_Å": 12.84, "film's_density_g/cm³": 5.88}, "charge": "−1", "hydrogen_is": "H on metal", "atoms_within_4_Å_of_the_defect_or_described_below,_by_their_numbers_in_this_cell,_xyz_in_Å": "H 168: 0.00 0.00 0.00; In 4: -0.67 0.18 -1.79; In 24: -0.10 -1.96 0.24; O 136: -2.07 -1.31 -0.25; O 73: 1.92 -1.48 0.64; O 89: 1.30 1.66 -1.36; O 97: 0.35 -1.77 -2.02; O 132: -1.68 1.11 1.83; Ga 49: 1.53 -0.49 2.27; O 106: -1.65 1.94 -1.15; O 129: 0.04 -1.69 2.48; Ga 41: -1.56 2.50 0.62; O 163: 2.38 1.04 1.53; In 22: 1.90 2.74 0.30; Zn 67: 3.37 0.03 0.16; In 23: -3.12 -0.35 1.28; O 159: -0.03 3.54 0.71; Ga 33: 2.15 -1.83 -2.42; O 121: -2.15 -0.93 -2.91; O 151: 3.28 -0.34 -1.80; O 114: 0.81 0.73 3.68; Ga 45: 2.62 1.41 -2.53", "about_this_form": ["This form came from a search for H on metal, which usually isn't the lowest at this charge: in r²SCAN a hydroxyl beside a metal–metal bond is often lower."], "atoms": [{"line": "O 1s of atom 136", "is": "the most changed O within 4 Å", "neighbours_(and_how_many_O_each_metal_has)": "In at 2.08 Å (6 O), In at 2.13 Å (5 O), In at 2.14 Å (6 O), In at 2.55 Å (6 O)", "from_the_defect_Å": 2.46, "in_the_perfect_film": "In at 2.11 Å (6 O), In at 2.16 Å (6 O), In at 2.27 Å (6 O), In at 2.39 Å (6 O)", "moved_from_there_Å": 0.39, "initial-state_shift_in_r²SCAN_eV": -0.64, "of_which_the_change_from_the_perfect_film_eV": -0.4, "shift_with_the_hole_eV": {"r²SCAN": -0.78, "LAK": -0.81, "HSE06": -0.8}}, {"line": "In 3d of atom 4", "is": "the nearest metal to an H on metal", "neighbours": "O at 2.12, 2.16, 2.21, 2.41, 2.50 and 2.55 Å; H at 1.92 Å; nearest metal Ga at 2.97 Å", "from_the_defect_Å": 1.92, "in_the_perfect_film": "O at 2.10, 2.11, 2.15, 2.27, 2.34 and 2.50 Å; nearest metal Ga at 2.97 Å", "moved_from_there_Å": 0.11, "initial-state_shift_in_r²SCAN_eV": 0.15, "of_which_the_change_from_the_perfect_film_eV": -0.07, "shift_with_the_hole_eV": {"r²SCAN": -0.02, "LAK": -0.02, "HSE06": -0.01}}], "other_atoms_within_4_Å": {"columns": "the atom (and its neighbours), its distance from the defect in Å, its initial-state shift in r²SCAN, and the change in that from the perfect film, in eV", "rows": ["In 24 (5 O and 1 H, was 6 O) 1.98 -0.18 -0.15", "O 73 (In2GaZn) 2.51 -0.35 -0.12", "O 89 (In2Ga) 2.51 -0.64 -0.21", "O 97 (In3Ga, was In2Ga) 2.71 0.03 -0.03", "O 132 (In2Ga) 2.72 -0.14 -0.06", "Ga 49 (5 O) 2.78 -0.14 0.05", "O 106 (InGa2) 2.80 -0.11 -0.10", "O 129 (InGa2) 3.00 0.05 -0.09", "Ga 41 (4 O) 3.01 0.03 -0.01", "O 163 (In2GaZn) 3.01 -0.31 0.07", "In 22 (6 O) 3.35 -0.46 -0.09", "Zn 67 (5 O) 3.37 0.03 0.10", "In 23 (6 O) 3.39 0.06 -0.09", "O 159 (In2GaZn) 3.61 0.04 -0.05", "Ga 33 (4 O) 3.71 -0.14 0.05", "O 121 (In3Ga) 3.73 -0.28 -0.29", "O 151 (Ga3Zn) 3.76 0.81 0.10", "O 114 (InGa2Zn) 3.84 0.24 0.03", "Ga 45 (4 O) 3.91 -0.08 -0.10"]}, "initial-state_shifts_in_r²SCAN_of_the_cell's_98_O": {"mean_change_from_the_perfect_film_of_the_12_within_4_Å_eV": -0.09, "greatest_eV": {"here": 0.95, "at_the_same_sites_in_the_perfect_film": 0.97}, "number_over_+0.8_eV": {"here": 2, "at_the_same_sites_in_the_perfect_film": 1}}, "rough_addition_to_the_shifts_beside_the_defect_if_it_were_alone,_with_no_background_or_free_carriers,_as_a_point_charge_in_the_film's_calculated_static_permittivity_eV": -0.21, "mean_seconds_for_one_hole_on_16_vCPUs,_with_the_last_two_starting_from_r²SCAN's_orbitals": {"the start in PBEsol": 242, "r²SCAN": 422, "LAK": 558, "HSE06": 2788}, "run_times": ["r²SCAN ground state, with core levels and field gradients, in VASP, 2 runs (168 to 169 atoms): 393 to 775 s each on 16 vCPUs (AMD EPYC).", "single points with a core hole in r²SCAN, then LAK, then HSE06, in VASP, 2 runs (169 atoms): 3,869 to 4,152 s each on 16 vCPUs (AMD EPYC, Intel Xeon).", "LAK ground state, with core levels and field gradients, in VASP (169 atoms): 1,037 s on 16 vCPUs (AMD EPYC).", "HSE06 ground state, with core levels and field gradients, in VASP (169 atoms): 3,099 s on 16 vCPUs (Intel Xeon)."]}